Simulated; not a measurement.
{"formula": "PbMgF6", "space_group": "R-3", "property": "Raman spectrum", "method": {"name": "harmonic modes at Γ, from force constants, Born charges and Raman tensors by perturbation theory in r²SCAN, with Placzek's formula for a powder's areas at 532 nm and 300 K, off resonance", "program": "Our DFT code, with our own scripts for the modes, their symmetries and their areas", "known_error": "In our tests on 40 insulators, half of 110 measured Raman lines were met within 1.4%, and nine in ten within 7%; the line of largest area was the one that is measured strongest in 8 of 10 crystals (whose spectra we took from memory), and no efficiency was set against a measured one."}, "notes": ["Strongest means of largest area. Widths aren't calculated, and a narrow line may stand taller.", "Only a few kinds of bond are examined in naming a mode's motion, so it may also stretch others.", "The vibrations are calculated without spin–orbit coupling, which can shift them with such heavy atoms.", "The remaining notes are on the crystal's structure and ground state.", "The gap of a halide in r²SCAN is typically 25 to 35% too narrow, by our tests."], "caution": "The crystal's structure or ground state is in some doubt; see the notes after the results.", "values": {"lines_allowed_by_symmetry": 6, "strongest_line_cm-1": 565, "strongest_line_percent_of_area": 53, "strongest_line_efficiency_1e-9_per_cm_per_sr": 160, "total_efficiency_1e-9_per_cm_per_sr": 300, "lines": [{"frequency_cm-1": 124, "symmetry": "Eg", "area_percent_of_strongest": 7, "kinetic_energy_and_motion": "F 100%"}, {"frequency_cm-1": 208, "symmetry": "Ag", "area_percent_of_strongest": 44, "kinetic_energy_and_motion": "F 100%"}, {"frequency_cm-1": 239, "symmetry": "Ag", "area_percent_of_strongest": 15, "kinetic_energy_and_motion": "F 100%"}, {"frequency_cm-1": 260, "symmetry": "Eg", "area_percent_of_strongest": 21, "kinetic_energy_and_motion": "F 100%"}, {"frequency_cm-1": 430, "symmetry": "Eg", "area_percent_of_strongest": "<1", "kinetic_energy_and_motion": "F 100%; stretches Pb–F"}, {"frequency_cm-1": 565, "symmetry": "Ag", "area_percent_of_strongest": 100, "kinetic_energy_and_motion": "F 100%; stretches Pb–F"}], "optical_modes_by_where_symmetry_allows_them": {"Raman": "3Ag + 3Eg", "infrared": "4Au + 4Eu"}, "mean_electronic_permittivity": 2.3}, "structure": {"cell": {"a": 5.185, "c": 14.162}, "sites": [["Pb", "3a", 0, 0, 0], ["Mg", "3b", 0, 0, 0.5], ["F", "18f", 0.0093, 0.3714, 0.2482]], "relaxed_in": "r²SCAN", "starting_structure": "a measured one from the Crystallography Open Database"}, "ground_state": {"method": "r²SCAN", "program": "our DFT code", "energy_above_hull_meV_per_atom": 0, "magnetic_order": "none"}, "repeats": [{"of": "the Raman spectrum", "report": ["The force constants were calculated again, by displacements in VASP with r²SCAN, on the first calculation's structure, with no atom relaxed again. The highest mode lies at 566 cm⁻¹. The line at 565 cm⁻¹ moves to 566. Both programs then gave strengths in PBEsol, VASP from the permittivity with the atoms moved along a mode, and VASP's is 1.02 times our DFT code's for the line at 566 cm⁻¹. With the new frequencies, the strongest line is then at 566 cm⁻¹, and has an efficiency of 165 × 10⁻⁹ per cm and steradian. VASP repeated the strength of one line alone, and any other line keeps the first calculation's, at its new frequency. Each line's motion is the first calculation's, so a different mixing of the modes of one symmetry would go unseen. A repeated strength is our DFT code's in r²SCAN, scaled by the two programs' ratio in PBEsol, so an error that our DFT code makes only in r²SCAN would go unseen.", "A value that rests on strengths which weren't repeated (here the scattering efficiency of all the Raman lines above 50 cm⁻¹, longitudinal ones aside; the share of the strongest Raman line in the spectrum's area) isn't checked by this."], "run_times": {"this_calculation": ["Our DFT code, PBEsol DFPT Raman tensors and χ⁽²⁾ with their ground state (8 atoms, 3×3×3 k-mesh, 4×4×4 k-mesh for the density and further k-points of its own for the field's response): 9 s on 16 vCPUs (AMD EPYC)."]}}], "notes_on_the_results": {"notes": ["In the vibration at 565 cm⁻¹, with the largest move of an atom taken as 0.1 Å, the first-order changes of length include +0.09 Å for Mg–F (1.98 Å long) and −0.10 Å for Pb–F (2.07 Å long).", "A separate calculation of its harmonic spectrum, by frozen waves, found no imaginary mode at its own wavevectors.", "The remaining notes are on the crystal's structure and ground state.", "Learned potentials relaxed some other structures of this formula and put them higher, and DFT didn't calculate them, so one may still be lower."]}, "run_times": {"this_property": ["Our DFT code, r²SCAN DFPT Γ-point phonons, permittivity and Born charges with their ground state (8 atoms, 98 k-points, further k-points of its own for the field's response): 14 s on 16 vCPUs (AMD EPYC).", "Our DFT code, r²SCAN DFPT Raman tensors and χ⁽²⁾ with their ground state (8 atoms, 3×3×3 k-mesh, 4×4×4 k-mesh for the density and further k-points of its own for the field's response): 17 s on 16 vCPUs (AMD EPYC).", "Together these used 8.3 vCPU-minutes."]}}